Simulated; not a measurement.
{"fragment": "COOH", "formula": "CHO2", "covered_by": "(EtCp)*, 4 in the cell, or 2.3 a nm²", "abbreviations": {"EtCp": "ethylcyclopentadienyl, C7H9"}, "face": "Mo(110)", "about": "Part of a network of reactions for the thermal atomic layer deposition of Mo on itself. The slab was cut from the crystal at rev-vdW-DF2's lattice (a = 3.149 Å), and is 6.7 Å thick, with its lowest 50% of atoms held. In rev-vdW-DF2's tests of this slab with Cl, CO and an adatom, a finer k-mesh than the energies' moved an energy of adsorption by up to 0.03 eV (1.5%), a wider cell (where the site was the same) by 0.02 eV (0.8%), and more held layers by 0.02 eV (0.9%), where the percentages are of those energies' mean size. ", "method": "Plane-wave PAW DFT in our DFT code. rev-vdW-DF2 made the structures and vibrations, from starts that learned potentials proposed, and r²SCAN+rVV10, optB88-vdW and RPBE are single points on those structures. optB88-vdW is close kin to rev-vdW-DF2, so their agreement shows little. RPBE has no dispersion, so it binds large fragments too weakly, to the slab and to each other. A star marks what is adsorbed. Energies are electronic, with no zero-point energy unless they say so. PET-MAD ran with D3 dispersion. The slab is Mo100, with its lowest 50 atoms held, in a cell of 1.75 nm² by 25 Å, with a dipole correction. Its k-mesh is 2×2 shifted for structures and 3×3 for energies, which are extrapolated from a Gaussian smearing of 0.2 eV. Each energy had a search for lower electronic states. rev-vdW-DF2's also tested for a magnet, and the other methods have spin only where it found one. In a bond or a structure the slab's atoms are marked (s) and the layer's (l), and z is from the slab's highest atom under the layer alone. Atoms count as bonded within 1.22 times the sum of their covalent radii plus 0.1 Å, and hollows of different stacking aren't told apart. Wavenumbers are with the slab held still, so by the reduced mass the stretch of a bond to one of its atoms is too low, by up to about half where that atom is much the lighter. The layer is held still too, so the stretch of a heavy atom's bond to one of its light atoms can be several times too low. The layer's copies are spectators, and whatever the equation names is added to them. Every structure has that same count, which stay whole on the slab but are arranged anew, and its energy is taken against the layer alone, as its own search arranged it, which needn't be the lowest way. What is added can squeeze the spectators into the rest of a small cell, which can cost more than on a wide face at this coverage. Only a metal atom that is added, bare or in a complex, may bond to spectators, and not if one of its ligands is their like. Any other bond to one counts as another species, and so as another step. Whether such a layer would form, or last at a process's temperature, isn't tested here.", "the_layer_alone_in_rev-vdW-DF2": {"copies_by_their_bonds": {"C to 1 Mo; C to 2 Mo (×4)": 3, "C to 1 Mo (×2); C to 2 Mo; C to 3 Mo (×2)": 1}}, "known_errors": ["Against 9 binding energies of H, O and small molecules on Ru, Rh and Ir, derived from measurements, the mean absolute error was 0.33 eV (29% of the mean size) in rev-vdW-DF2, 0.49 (43%) in r²SCAN+rVV10, 0.33 (29%) in optB88-vdW and 0.29 (25%) in RPBE. In rev-vdW-DF2, all of them were too strong. RPBE's error is mostly that of NH₃ and two alkanes, which it binds too weakly or not at all. In rev-vdW-DF2, 7 differences between them of over 0.2 eV (0.61 on average) were 25% off, and 100% had the right sign. So rev-vdW-DF2 missed our pass mark (0.2 eV and 25%, with differences under 50% off and 85% right in sign). Trends between faces are barely tested. No measured case had a halogen, a precursor or a large ligand, or was on Mo or a compound.", "That check is of clean faces. Among spectators only two values were checked, water's binding among O on Ru and CO's barrier to burning among O on Rh (with 0.44 of a layer, against the measured 0.5), and the mean absolute error was 0.18 eV (20% of the mean size) in rev-vdW-DF2, 0.33 (37%) in r²SCAN+rVV10, 0.18 (21%) in optB88-vdW and 0.27 (30%) in RPBE. These are too few for a pass.", "A lower arrangement may exist. A fragment that is no step's reactant has seldom had such a start.", "Of 161 random states and tops on covered faces, a search twice as long from another seed found one lower by over 0.1 eV for 29 (18%), by 1.12 eV at most, and only a higher one for 25. It found one for 1 of the 2 that had none.", "In 14 random cases with no spin in the narrower cells, VASP's r²SCAN+rVV10 gave the saddles' heights over their two ends within 0.008 eV of this program's on average (1.0% of their mean size), and 0.04 eV at worst."], "search": "The learned potential PET-MAD relaxed 73 starts, and then 32 changes to the lowest. Some were set aside, as it broke up (3 starts); it bonded to a spectator (1 start); a spectator broke up (1 start). Another learned potential relaxed the lowest again. DFT relaxed 4 of the proposed structures.", "reaction": "2 H2O(g) + CH4(g) → COOH* + 3.5 H2(g)", "its_energy_eV": {"covered": {"rev-vdW-DF2": 0.85, "r²SCAN+rVV10": 0.88, "optB88-vdW": 0.76, "RPBE": 2.16, "range": "1.40 eV, 120% of their mean size (0.12 eV without RPBE)", "signs": "agree"}, "clean": {"rev-vdW-DF2": 0.56, "r²SCAN+rVV10": 0.6, "optB88-vdW": 0.51, "RPBE": 1.54}}, "rise_from_the_clean_face_eV": {"rev-vdW-DF2": 0.29, "r²SCAN+rVV10": 0.27, "optB88-vdW": 0.24, "RPBE": 0.62, "range": "0.38 eV, 107% of their mean size (0.05 eV without RPBE)", "signs": "agree"}, "in_rev-vdW-DF2": {"bonded": "O to 2 Mo; C to 2 Mo", "bonded_on_the_clean_face": "O to 3 Mo; C to 3 Mo", "bonds_to_the_slab_Å": {"O1–Mo(s)": [2.16, 2.19], "C2–Mo(s)": [2.1, 2.6]}, "own_bonds_Å": {"O1–C2": 1.35, "C2–O3": 1.37, "O3–H4": 0.98}, "bader_charge_e": -0.97, "bader_charges_e": {"O1": -1.13, "C2": 0.69, "O3": -1.08, "H4": 0.55}, "work_function_eV": {"the_layer_alone": 3.34, "with_it": 3.44}, "wavenumbers_cm-1": "123 197 237 314 378 455 551 669 1004 1084 1253 3565", "to_the_nearest_spectators_Å": ["H4–H(l) 1.87", "H4–H(l) 1.98", "O3–H(l) 2.24"], "structure_Å": "O1 0.00 0.00 1.67; C2 0.18 -1.33 1.63; O3 0.64 -1.75 2.86; H4 0.72 -2.72 2.80; Mo(s) -1.41 0.38 0.09; Mo(s) 1.43 0.29 0.03; Mo(s) -0.43 -2.31 -0.12; H(l) 1.12 -4.54 2.64; H(l) -0.70 -4.03 3.20; H(l) 2.32 -0.28 2.60"}, "notes": ["Some of the clean face's values are from a cell of another width."], "run_times": ["a search for a fragment's layers with the learned potential PET-MAD (244 atoms): 8,285 s on 16 vCPUs (AMD EPYC).", "anneals by molecular dynamics, and relaxations with a learned potential, and not DFT (164 atoms): 132 s on one shared H100.", "relaxations with a learned potential, and not DFT, 2 runs (164 to 168 atoms): 2 s each on one shared H100.", "rev-vdW-DF2 relaxation of a slab in our DFT code, 8 runs (164 to 168 atoms): 325 to 925 s each on 16 vCPUs (AMD EPYC, Intel Xeon).", "a run of our DFT code that needed more memory, 3 runs (164 to 168 atoms): 324 to 387 s each on 16 vCPUs (AMD EPYC, Intel Xeon).", "rev-vdW-DF2 single point on a slab in our DFT code, with a search for lower electronic states, 3 runs (164 to 168 atoms): 275 to 299 s each on 32 vCPUs (AMD EPYC).", "a search for a fragment's poses with the learned potential PET-MAD (104 atoms): 553 s on 16 vCPUs (AMD EPYC).", "a search for a fragment's poses among spectators with the learned potential PET-MAD (168 atoms): 1,665 s on 16 vCPUs (Intel Xeon).", "rev-vdW-DF2 single point on a slab in our DFT code, with a search for lower electronic states, 2 runs (164 atoms): 218 to 1,869 s each on 16 vCPUs (Intel Xeon).", "r²SCAN+rVV10 single point on a slab in our DFT code, with a search for lower electronic states, 2 runs (164 to 168 atoms): 317 to 633 s each on 16 vCPUs (AMD EPYC, Intel Xeon).", "optB88-vdW single point on a slab in our DFT code, with a search for lower electronic states, 2 runs (164 to 168 atoms): 132 to 138 s each on 16 vCPUs (AMD EPYC).", "RPBE single point on a slab in our DFT code, with a search for lower electronic states, 2 runs (164 to 168 atoms): 123 to 348 s each on 16 vCPUs (AMD EPYC, Intel Xeon).", "rev-vdW-DF2 force constants of an adsorbate by finite differences in our DFT code (168 atoms): 1,940 s on 16 vCPUs (Intel Xeon)."]}